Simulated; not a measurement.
{"formula": "CrSe2", "space_group": "P-3m1", "property": "phonon spectrum", "method": {"name": "harmonic phonons by finite displacements in r²SCAN+rVV10", "program": "The DFT code for the forces and phonopy 4.13 for the interpolation, with our own scripts for the force constants and sums", "known_error": "In our tests on crystals that r²SCAN makes magnetic metals, the highest optical frequency at Γ, without any longitudinal shift, was typically 4% from the measured one and at worst 19% (12 crystals), but it gave a stable ferromagnet (hcp Co) a large imaginary mode in two programs."}, "notes": ["The force constants are from frozen waves at 8 distinct wavevectors, on a superlattice that is at least 11 Å across.", "The electrons are smeared by 0.15 eV, which weakens any anomaly that comes from the Fermi surface.", "The sums over the modes are given whether or not the crystal survives to each temperature, and leave out anharmonicity, thermal expansion, the electrons' part and the spins' part.", "The k-points can move a metal's low modes far: in our tests a denser mesh raised one by half in one metal, and made a large imaginary one real in another.", "An instability that the Fermi surface causes between the calculated wavevectors could be missed, as could a weak one to a uniform strain.", "The Debye temperature is that of a Debye spectrum with the same mean frequency, and can lie far from the usual one, which rests on the sound waves.", "The dispersion's lines are in the reciprocal axes of the conventional cell, and run from Γ up to the wave that doubles the primitive cell. A point with * is interpolated, which is least sure for the lowest branches, and can make a real mode imaginary.", "The remaining notes are on the crystal's structure and ground state.", "Without a U, r²SCAN+rVV10 can turn an insulating sulfide or selenide with moments into a metal, as r²SCAN did GaV₄S₈ in our tests, though most such metals had no gap in HSE06 either.", "r²SCAN+rVV10 can give a metal moments that are too large, or that the real one lacks, and can choose the wrong order.", "r²SCAN's large moments on Cr made several metals' volumes over 5% too large in our tests."], "caution": "Some of these results are doubtful; see the notes after them.", "values": {"has_imaginary_modes": false, "highest_frequency_cm-1": 269, "optical_frequencies_at_gamma_cm-1": [146, 146, 194, 216, 216, 261], "frequencies_at_zone_boundary_cm-1": {"A": [33, 33, 62, 144, 144, 174, 210, 210, 269], "L": [34, 74, 126, 147, 163, 185, 216, 217, 261], "M": [57, 90, 119, 148, 160, 178, 207, 216, 261]}, "dispersion_cm-1": {"(ζ, 0, 0)": {"ζ = 0": [0, 0, 0, 146, 146, 194, 216, 216, 261], "ζ = 1/8*": [25, 36, 59, 147, 150, 185, 216, 224, 255], "ζ = 1/4": [59, 63, 95, 148, 157, 173, 214, 233, 247], "ζ = 3/8*": [79, 82, 98, 149, 164, 173, 210, 221, 256], "ζ = 1/2": [57, 90, 119, 148, 160, 178, 207, 216, 261]}, "(ζ, ζ, 0)": {"ζ = 0": [0, 0, 0, 146, 146, 194, 216, 216, 261], "ζ = 1/6*": [62, 78, 92, 151, 160, 167, 214, 242, 242], "ζ = 1/4": [60, 73, 108, 157, 162, 169, 214, 240, 251], "ζ = 1/3*": [54, 54, 112, 163, 163, 173, 215, 248, 248], "ζ = 1/2": [57, 90, 119, 148, 160, 178, 207, 216, 261]}, "(0, 0, ζ)": {"ζ = 0": [0, 0, 0, 146, 146, 194, 216, 216, 261], "ζ = 1/8*": [12, 12, 22, 145, 145, 191, 215, 215, 262], "ζ = 1/4*": [23, 23, 42, 145, 145, 184, 213, 213, 265], "ζ = 3/8*": [30, 30, 56, 144, 144, 177, 211, 211, 268], "ζ = 1/2": [33, 33, 62, 144, 144, 174, 210, 210, 269]}}, "density_of_states": {"bin_width_cm-1": 20, "percent_of_modes": [0, 2, 7, 10, 9, 5, 0, 15, 17, 1, 13, 9, 11, 1]}, "mean_frequency_cm-1": 157, "mean_frequency_by_element_cm-1": {"Cr": 184, "Se": 143}, "debye_temperature_of_the_mean_frequency_K": 300, "widest_gap_cm-1": 18, "branch_groups": [{"branches": 3, "range_cm-1": [0, 126], "kinetic_energy_percent": {"Se": 69, "Cr": 31}}, {"branches": 3, "range_cm-1": [144, 194], "kinetic_energy_percent": {"Se": 99}}, {"branches": 3, "range_cm-1": [207, 269], "kinetic_energy_percent": {"Cr": 68, "Se": 32}}], "zero_point_energy_meV_per_atom": 29.1, "vibrational_free_energy_meV_per_atom": {"50 K": 28, "100 K": 24, "200 K": 3, "298 K": -29, "600 K": -170, "1000 K": -416}, "vibrational_entropy_J_per_K_mol_atoms": {"50 K": 4.4, "100 K": 12.8, "200 K": 26.5, "298 K": 35.6, "600 K": 52.6, "1000 K": 65.2}, "isochoric_heat_capacity_J_per_K_mol_atoms": {"50 K": 7.9, "100 K": 16.4, "200 K": 22.1, "298 K": 23.6, "600 K": 24.6, "1000 K": 24.8}, "isochoric_specific_heat_at_298_K_J_per_g_K": 0.337, "mean_on_site_force_constant_N_per_m": {"Cr": 120, "Se": 111}, "rms_displacement_along_one_axis_at_298_K_Å": {"Cr": 0.114, "Se": 0.105}, "rms_displacement_along_one_axis_at_0_K_Å": {"Cr": 0.049, "Se": 0.044}, "rms_displacement_by_axis_at_298_K_Å": {"Cr": {"c": 0.108, "perpendicular to c": 0.117}, "Se": {"c": 0.118, "perpendicular to c": 0.098}}}, "structure": {"cell": {"a": 3.516, "c": 5.675}, "sites": [["Cr", "1a", 0, 0, 0], ["Se", "2d", "1/3", "2/3", 0.2527]], "relaxed_in": "r²SCAN+rVV10", "starting_structure": "a calculated one from the Materials Project"}, "ground_state": {"method": "r²SCAN+rVV10", "program": "dft", "energy_above_hull_meV_per_atom": 43, "magnetic_order": "ferromagnetic"}, "notes_on_the_results": {"notes": ["The zone's boundary is listed only where a wave doubles the cell. The softest mode there has 76% of its kinetic energy on Se and 24% on Cr, and moves the atoms mostly perpendicular to c.", "The displacements are rough, since they rest on long waves that slide layers, chains or molecules past one another.", "The forces are those of its calculated ferromagnetic order at 0 K."]}, "run_times": {"this_property": ["r²SCAN+rVV10 single point (3 atoms, 2,560 k-points, spin-polarised): 17 s on 4 vCPUs (AMD EPYC).", "r²SCAN+rVV10 single point, 26 runs (spin-polarised): from 25 s (3 atoms, 2,560 k-points) to 3.2 min (12 atoms, 640 k-points) on 16 vCPUs, summing to 41 min.", "phonopy, phonon spectrum and thermal properties from given force constants (3 atoms): 2 s on 4 vCPUs (AMD EPYC).", "phonopy, phonon density of states from given force constants (3 atoms): 2 s on 4 vCPUs (AMD EPYC).", "phonopy, phonon dispersion from given force constants (3 atoms): 2 s on 4 vCPUs (AMD EPYC).", "Together these used 11 vCPU-hours."]}}